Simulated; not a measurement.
{"formula": "C4H8N4", "space_group": "P2_1/c", "property": "spin–orbit splittings at the band edges", "method": {"name": "r²SCAN with spin–orbit coupling", "program": "dft", "known_error": "In our tests on 11 semiconductors with no atom heavier than tellurium, r²SCAN's split-off energies were typically 5% under the measured ones (in Carrier and Wei, arXiv:cond-mat/0403409), while its gaps are usually too narrow, and its spin splittings have had only one test against measurement (Sakano et al., arXiv:1205.3005)."}, "notes": ["The bands, and so the gap, were made self-consistent with spin–orbit coupling, with no atom moved.", "The crystal has an inversion, which with time reversal keeps every level twofold, so no band's spins are split.", "Coordinates of k are in the reciprocal axes of the conventional cell.", "The remaining notes are on the crystal's structure and ground state.", "In a crystal of molecules, the gap in r²SCAN+rVV10 was typically 35 to 45% narrower than by G₀W₀ in our tests."], "values": {"r²SCAN_gap_without_the_coupling_eV": 5.22, "r²SCAN_gap_with_the_coupling_eV": 5.22, "valence_top_at": "near k = (0.42, 0, −0.42)", "conduction_bottom_at": "zone-boundary point k = (0.5, 0, 0)", "valence_spin_splitting_meV": 0, "valence_spin_splitting_coefficient_α_eV_Å": 0, "conduction_spin_splitting_meV": 0, "conduction_spin_splitting_coefficient_α_eV_Å": 0}, "structure": {"cell": {"a": 5.713, "b": 7.527, "c": 12.402, "beta": 94.49}, "sites": [["C", "4e", 0.0365, 0.0884, 0.2237], ["C", "4e", 0.1555, 0.6524, 0.4308], ["C", "4e", 0.2115, 0.7236, 0.5407], ["C", "4e", 0.2331, 0.0718, 0.3077], ["H", "4e", 0.0665, 0.6999, 0.5911], ["H", "4e", 0.1689, 0.0203, 0.3819], ["H", "4e", 0.2401, 0.6327, 0.0395], ["H", "4e", 0.2727, 0.1316, 0.6504], ["H", "4e", 0.3147, 0.2007, 0.3253], ["H", "4e", 0.3891, 0.1867, 0.0991], ["H", "4e", 0.3682, -0.017, 0.2804], ["H", "4e", 0.3704, 0.6592, 0.576], ["N", "4e", 0.0555, 0.1721, 0.127], ["N", "4e", 0.1758, 0.5225, 0.2746], ["N", "4e", 0.2458, 0.2307, 0.5937], ["N", "4e", 0.2973, 0.5622, 0.3727]], "relaxed_in": "r²SCAN+rVV10", "starting_structure": "a measured one from the Crystallography Open Database"}, "ground_state": {"method": "r²SCAN+rVV10", "program": "dft", "energy_above_hull_meV_per_atom": 200, "magnetic_order": "none"}, "notes_on_the_results": {"notes": ["Without the coupling, neither edge is a threefold level that lies clear of the other bands, so no split-off energy is given.", "The remaining notes are on the crystal's structure and ground state.", "Its volume ends 8% smaller than in the measured structure from which it began. The calculation leaves out thermal and zero-point expansion."]}, "run_times": {"this_property": ["r²SCAN single point, 2 runs (64 atoms): 12 s (16 k-points) and 27 s (72 k-points) on 16 vCPUs (Intel Xeon).", "r²SCAN single point with band energies, 3 runs (64 atoms, 16 k-points): from 6 s (bands at 10 k-points) to 1.9 min (bands at 56 k-points) on 16 vCPUs, summing to 2.2 min.", "r²SCAN+SOC single point with band energies (64 atoms, 16 k-points, with a search for the band edges over many further k-points): 34 s on 16 vCPUs (Intel Xeon).", "Together these used 55 vCPU-minutes."]}}